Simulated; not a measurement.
{"formula": "Ho2O2Se", "space_group": "P-3m1", "property": "lattice thermal conductivity", "of": {"temperature_K": 600}, "method": {"name": "the phonons' Boltzmann equation with three-phonon, four-phonon and isotope scattering, and wave-like tunnelling between branches, on forces from r²SCAN", "program": "Our DFT code, phono3py 4.13 and FourPhonon 1.3, with our own scripts for the force constants", "known_error": "In our test of r²SCAN near 300 K on 44 crystals that are bonded in three dimensions, it lay typically 13% above single crystals' measured values and 50% above polycrystals', and one in ten was off by a factor of 2."}, "notes": ["The conductivity is a mean over directions, for the perfect lattice as it is at 0 K, whether or not that survives to this temperature.", "The force constants were fitted to the forces in 114 randomly displaced supercells, with Born charges found by perturbation theory in our DFT code with r²SCAN.", "The strongest bonds set the cubic forces' share, which says little of a loosely held atom.", "The carriers' medians are weighted by the heat that each mode carries, and that of the free path needn't be the product of the other two. These medians follow whichever modes still carry the heat, so more scattering can raise them.", "Branches are counted from the lowest at each wavevector.", "The phonons' mesh has 2,601 wavevectors, and a listed mode's share of the heat is that of all its equivalent wavevectors together. The modes nearest Γ also stand for the longer waves that the mesh misses, so their shares, and those of the lowest frequencies, depend on the mesh.", "Tunnelling between branches is in the conductivity, and is left out of the shares of the heat and of the medians.", "The grains' walls are taken to scatter every phonon. The values by axis within one grain have the bulk crystal's tunnelling.", "The 4f levels of Ho, which scatter phonons and hold heat in a real crystal, are left out.", "Wavevectors q are in the reciprocal axes of the conventional cell.", "Our tests of these vibrations against measurement had no crystal with a partly filled 4f shell in the core.", "The remaining notes are on the crystal's structure and ground state.", "Ho is calculated as trivalent, with its 4f electrons held in the core, so their moment and levels are left out. Its PAW file is pslibrary's, regenerated with an added f projector that was set by agreement with VASP.", "The gap in r²SCAN is usually too narrow, but the 4f levels that are left out, above all Pr's and Tb's, can really lie inside a wide gap, and make the real one narrower still."], "structure": {"cell": {"a": 3.8, "c": 6.754}, "sites": [["Ho", "2d", "1/3", "2/3", 0.2915], ["O", "2d", "1/3", "2/3", 0.6253], ["Se", "1a", 0, 0, 0]], "relaxed_in": "r²SCAN", "starting_structure": "a measured one from the Crystallography Open Database"}, "values": {"conductivity_W_per_m_K": 7.1, "conductivity_by_axis_W_per_m_K": {"a": 8.1, "b": 8.1, "c": 5.0}, "isotopically_pure_conductivity_W_per_m_K": 7.2, "conductivity_in_100_nm_grains_W_per_m_K": 5.3, "conductivity_by_axis_within_one_100_nm_grain_W_per_m_K": {"a": 6.2, "b": 6.2, "c": 3.6}, "frequency_below_which_heat_is_carried_in_100_nm_grains_cm-1": {"50%": 92, "90%": 153}, "percent_of_heat_by_the_lowest_three_branches_in_100_nm_grains": 72, "lattice_thermal_diffusivity_mm2_per_s": 3.0, "isochoric_heat_capacity_MJ_per_m3_K": 2.35, "heat_carriers": {"median_free_path_nm": 20, "median_speed_km_per_s": 2.3, "median_lifetime_ps": 9.1, "percent_of_heat_capacity_that_carries_half_the_heat": 3.5}, "frequency_below_which_heat_is_carried_cm-1": {"50%": 82, "90%": 142}, "percent_of_heat_by_frequency_cm-1": {"0 to 20": 2, "20 to 40": 16, "40 to 60": 15, "60 to 80": 16, "80 to 100": 18, "100 to 120": 16, "120 to 140": 7, "140 to 160": 5, "160 to 180": 2, "over 180": 4}, "percent_of_heat_by_branch": {"1": 25, "2": 27, "3": 26, "4": 9, "5": 5, "6": 2, "7 to 15": 7}, "modes_that_carry_the_most_heat": [{"branch": 3, "at": "q = (1/17, 0, 0)", "equivalent_wavevectors": 6, "frequency_cm-1": 29, "speed_km_per_s": 4.9, "lifetime_ps": 55, "percent_of_heat": 4.0}, {"branch": 3, "at": "q = (1/17, 0, 1/9)", "equivalent_wavevectors": 6, "frequency_cm-1": 41, "speed_km_per_s": 4.9, "lifetime_ps": 26, "percent_of_heat": 1.6}, {"branch": 1, "at": "q = (1/17, 0, 0)", "equivalent_wavevectors": 6, "frequency_cm-1": 16, "speed_km_per_s": 2.6, "lifetime_ps": 74, "percent_of_heat": 1.5}, {"branch": 1, "at": "q = (0, 1/17, 1/9)", "equivalent_wavevectors": 6, "frequency_cm-1": 23, "speed_km_per_s": 2.8, "lifetime_ps": 74, "percent_of_heat": 1.5}, {"branch": 2, "at": "q = (0, 1/17, 1/9)", "equivalent_wavevectors": 6, "frequency_cm-1": 23, "speed_km_per_s": 2.8, "lifetime_ps": 68, "percent_of_heat": 1.4}, {"branch": 3, "at": "q = (0, 0, 1/9)", "equivalent_wavevectors": 2, "frequency_cm-1": 27, "speed_km_per_s": 5.0, "lifetime_ps": 53, "percent_of_heat": 1.3}, {"branch": 2, "at": "q = (1/17, 0, 1/9)", "equivalent_wavevectors": 6, "frequency_cm-1": 24, "speed_km_per_s": 2.9, "lifetime_ps": 51, "percent_of_heat": 1.1}, {"branch": 1, "at": "q = (0, 2/17, 1/9)", "equivalent_wavevectors": 6, "frequency_cm-1": 35, "speed_km_per_s": 2.4, "lifetime_ps": 88, "percent_of_heat": 1.1}], "heat_capacity_weighted_anharmonic_linewidth_percent_of_frequency": 2.4, "cubic_forces_at_classical_thermal_displacements_percent_of_harmonic": 20, "four_phonon_percent_of_heat_carrying_phonons_scattering": 11, "tunnelling_percent_of_conductivity": 2}, "ground_state": {"method": "r²SCAN", "program": "our DFT code", "energy_above_hull_meV_per_atom": 0, "magnetic_order_without_4f_moments": "none"}, "notes_on_the_results": {"notes": ["The conductivity would be 16% higher without four-phonon scattering, and 2% lower in the relaxation-time approximation.", "Our own correction for the longest sound waves, which phono3py's mesh samples poorly, gives 6% of the conductivity.", "Tunnelling isn't calculated again for the mean values without four-phonon scattering, with one isotope of each element and in grains, but is held at 0.17 W/(m K).", "By the fitted force constants, the lowest optical mode at Γ is 106 cm⁻¹, moving the atoms mostly perpendicular to c, with 98% of its kinetic energy on Ho; and the lowest mode of the waves that double the cell, at A, is 61 cm⁻¹, moving the atoms mostly perpendicular to c, with 93% of its kinetic energy on Ho.", "A separate calculation of its harmonic spectrum, by frozen waves, found no imaginary mode at its own wavevectors.", "The remaining notes are on the crystal's structure and ground state.", "An estimate puts this formula's other structure higher. It rests on a stored DFT result in VASP's r²SCAN+rVV10, shifted by a fit to the scale of our DFT code's r²SCAN. Only the shift depends on a structure that a learned potential relaxed."]}, "run_times": {"this_property": ["Drawing of randomly displaced supercells: 1 s on 4 vCPUs (AMD EPYC).", "Our DFT code, r²SCAN single point, 118 runs: from 7 s (20 atoms, 2×2×2 k-mesh) to 29 s (30 atoms, 18 k-points) on 4 vCPUs (AMD EPYC), summing to 28 min.", "Our DFT code, r²SCAN DFPT permittivity and Born charges with their ground state (5 atoms, 196 k-points, 256-point k-mesh for the field's response in a reduced basis, 864-point k-mesh for the sum of the electric susceptibility): 82 s on 4 vCPUs (AMD EPYC).", "phono3py and FourPhonon, phonon Boltzmann transport with three-phonon scattering and randomly sampled four-phonon processes, after a fit of force constants to given forces (5 atoms, 2,601 three-phonon q-points): 3.8 min on 16 vCPUs (AMD EPYC).", "Together these used 3.0 vCPU-hours."]}}